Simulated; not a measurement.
{"formula": "Sc2GeAs", "space_group": "Cmcm", "property": "phonon-limited electrical resistivity", "method": {"name": "Harmonic phonons and their coupling to the electrons by linear response in r²SCAN, without spin–orbit coupling, and then the Boltzmann equation, whose result our own script scales to the converged plasma energy", "program": "dft", "known_error": "In our tests it gave 0.35 to 1.6 times the measured resistivities of 37 compounds, and typically 0.85 times."}, "notes": ["The mesh of phonons stands for a supercell 11 Å wide. The electrons' smearing of 0.4 eV, with which the phonons were calculated, can hide a weak charge-density wave. For the sums over the Fermi surface, the phonons and their coupling were interpolated onto a much denser mesh.", "The resistivity that is given without an axis is the inverse of the conductivity's mean over directions, the mean free path is a mean too, and the plasma energy a root mean square.", "In our tests on 20 superconductors, λ in r²SCAN was typically 1.5 times the value inferred from experiment."], "caution": "Some of these results are doubtful; see the notes after them.", "values": {"resistivity_300K_microohm_cm": 35, "resistivity_by_axis_300K_microohm_cm": {"a": 52, "b": 45, "c": 22}, "resistivity_rise_300K_percent_per_K": 0.37, "resistivity_77K_microohm_cm": 4.6, "resistivity_of_8nm_wire_along_best_of_three_axes_300K_microohm_cm": 38, "current_weighted_mean_free_path_300K_nm": 9.7, "drude_lifetime_300K_fs": 17, "electronic_thermal_conductivity_by_wiedemann_franz_300K_W_per_m_K": 21, "plasma_energy_eV": 2.9, "plasma_energy_by_axis_eV": {"a": 2.3, "b": 2.4, "c": 3.8}, "root_mean_square_fermi_speed_1e6_m_per_s": 0.45, "states_of_both_spins_at_fermi_level_per_eV_per_atom": 0.32, "electron_phonon_coupling_lambda": 0.27, "transport_electron_phonon_coupling": 0.27, "phonon_energy_below_which_half_of_the_transport_coupling_lies_meV": 19, "phonon_energy_below_which_half_of_the_resistivity_at_77K_lies_meV": 16}, "structure": {"cell": {"a": 3.963, "b": 21.095, "c": 3.81}, "sites": [["Sc", "4c", 0, 0.0634, 0.25], ["Sc", "4c", 0, 0.315, 0.25], ["Ge", "4c", 0, 0.4555, 0.25], ["As", "4c", 0, 0.1874, 0.25]], "relaxed_in": "r²SCAN", "starting_structure": "a calculated one from the Alexandria database"}, "ground_state": {"method": "r²SCAN", "program": "dft", "energy_above_hull_meV_per_atom": 12, "magnetic_order": "none"}, "notes_on_the_results": {"notes": ["In μΩ cm, the resistivity is 1207 times the transport coupling, λ_tr, over the square of the plasma energy in eV, times 0.94 for how fully 300 K excites the phonons, and times 0.95 for the rest: the current favours the states that scatter least, and the bands change within kT of the Fermi level. The rise with temperature and the value at 77 K are by Ziman's formula, which at 77 K lay 10 to 80% above the full Boltzmann equation in our tests.", "The wire is a square one along c, the best of three directions at right angles, whose walls scatter every electron diffusely. Wires in other directions may differ: in our two tests on cubic metals, they gave up to 7% more in NiAl, and about twice as much in ReO₃.", "The mean free path isn't scaled to the converged plasma energy, and its convergence with the mesh for the Fermi surface wasn't checked. With an eighth of the points on the mesh for the Fermi surface, the resistivity comes out within 1%, and the wire's differs by 1%. The full mesh's density of states is within 3% of the converged one. The phonons' own mesh wasn't refined. The phonons were calculated directly at none of the wavevectors that would double the primitive cell, so an instability there could be missed."]}, "run_times": {"this_property": ["r²SCAN single point, 2 runs (8 atoms): 5 s (60 k-points) and 14 s (640 k-points) on 4 vCPUs.", "r²SCAN relaxation (8 atoms, 240 k-points, 2 steps): 12 s on 4 vCPUs (AMD EPYC).", "r²SCAN DFPT electron–phonon coupling with its ground state, Boltzmann resistivity and Eliashberg equations (8 atoms, 243 k-points, 9-point q-mesh, 4,608-point fine k- and q-mesh): 25 min on 60 vCPUs (Intel Xeon).", "Together these used 25 vCPU-hours."]}}